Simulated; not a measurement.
{"formula": "Mg3IrPd2Ga3", "space_group": "P-62m", "property": "relaxed structure and formation energy", "method": {"name": "r²SCAN", "program": "dft", "known_error": "On alloys and other crystals with few anions or none in our tests, it missed measured formation enthalpies by 0.05 eV per atom and volumes by 1.5% on average. Its competing phases and elements may have used any of our builds. Put on one zero, their energies agreed within 0.13 meV per atom in nine of ten, but about one magnetic run in fifty ended in another state."}, "notes": ["A learned potential took the relaxation's first steps, and DFT finished it. No distortion of lower symmetry was looked for, except any that an order of spins or orbitals brings, so the crystal may be unstable against one.", "The values with spin–orbit coupling rest on a further run, with no atom moved. All the others leave it out.", "The hull is built from a list of measured and predicted phases of these elements, in the same method. Most of those were relaxed by a learned potential and then loosely by DFT, which in a few left the potential's cell as it was.", "In our tests the cohesive energies of 22 transition metals missed by 0.4 eV per atom on average, and a compound carries its elements' errors in proportion.", "The states at the Fermi level are averaged over about 0.1 eV.", "Our list of phases has no other structure of this formula, so none was compared."], "values": {"formation_energy_eV_per_atom": -0.557, "energy_above_hull_meV_per_atom": 46, "cohesive_energy_eV_per_atom": 3.78, "band_gap_eV": 0.0, "states_at_fermi_level_per_eV_per_atom": 0.31, "unenhanced_sommerfeld_coefficient_mJ_per_K2_per_mol_of_atoms": 0.74, "density_g_per_cm3": 7.9, "volume_Å3_per_atom": 16.06, "magnetic_order": "none", "formation_energy_with_spin_orbit_eV_per_atom": -0.55, "band_gap_with_spin_orbit_eV": 0.0, "states_at_fermi_level_with_spin_orbit_per_eV_per_atom": 0.32, "dimensions_of_bonding": 3, "is_polar": false, "nearest_neighbours_Å": {"Ir–Ga": 2.58, "Pd–Ga": 2.64, "Mg–Pd": 2.75}, "neighbours": {"Mg": "4 Pd at 2.75 Å, 1 Ir at 2.81 Å, 6 Ga (2 at 2.89 and 4 at 2.97 Å) and 2 Mg at 3.14 Å", "Ir": "6 Ga at 2.58 Å and 3 Mg at 2.81 Å", "Pd": "3 Ga at 2.64 Å, 6 Mg at 2.75 Å and 2 Pd at 3.14 Å", "Ga": "2 Ir at 2.58 Å, 2 Pd at 2.64 Å, 6 Mg (2 at 2.89 and 4 at 2.97 Å) and 2 Ga at 3.14 Å"}, "shortest_distances_of_other_pairs_Å": {"Ir–Ir": 3.14}, "lowest_mixture_of_other_formulas": [{"formula": "MgIrGa2", "space_group": "P2_1/c", "share_of_atoms": 0.444, "formation_energy_eV_per_atom": -0.549, "structure_is_by_analogy": true}, {"formula": "Mg3Pd4Ga", "space_group": "I4/mmm", "share_of_atoms": 0.222, "formation_energy_eV_per_atom": -0.717, "structure_is_from": "Alexandria"}, {"formula": "Mg3Pd2Ga", "space_group": "Fd-3m", "share_of_atoms": 0.167, "formation_energy_eV_per_atom": -0.602, "structure_is_by_analogy": true}, {"formula": "MgPdGa", "space_group": "Pnma", "share_of_atoms": 0.167, "formation_energy_eV_per_atom": -0.594, "structure_is_by_analogy": true}], "energy_above_that_mixture_meV_per_atom": 46}, "structure": {"cell": {"a": 7.292, "c": 3.138}, "sites": [["Mg", "3f", 0.3857, 0, 0], ["Ir", "1a", 0, 0, 0], ["Pd", "2d", "1/3", "2/3", 0.5], ["Ga", "3g", 0.7192, 0, 0.5]], "relaxed_in": "r²SCAN", "before_relaxation": {"source": "a calculated one from the Alexandria database", "space_group": "P-62m", "cell": {"a": 7.375, "c": 3.15}, "sites": [["Mg", "3f", 0.385, 0, 0], ["Ir", "1a", 0, 0, 0], ["Pd", "2d", "1/3", "2/3", 0.5], ["Ga", "3g", 0.7182, 0, 0.5]]}}, "notes_on_the_results": {"notes": ["The formation energy is relative to hcp Mg, fcc Ir, fcc Pd (ferromagnetic in r²SCAN, unlike the real metal; the moments lower that metal by about 10 meV per Pd atom) and α-Ga.", "No lower state came from starting with parallel or opposed spins."]}, "run_times": {"relaxation_and_ground_state": ["The learned potential PET-MAD, first guess at the structure, which DFT may not use (9 atoms): 11 s on 4 vCPUs (AMD EPYC).", "r²SCAN single point, 10 runs: from 8 s (9 atoms, 275 k-points, light settings) to 37 s (18 atoms, 150 k-points, spin-polarised, light settings) on 4 vCPUs (AMD EPYC), summing to 2.7 min.", "r²SCAN single point, 2 runs (18 atoms, spin-polarised, light settings): 18 s (198 k-points) and 23 s (216 k-points) on 16 vCPUs (AMD EPYC).", "r²SCAN relaxation (9 atoms, 300 k-points, 6 steps): 26 s on 4 vCPUs (AMD EPYC).", "r²SCAN relaxation (9 atoms, 784 k-points, 5 steps): 17 s on 16 vCPUs (AMD EPYC).", "r²SCAN single point with band energies (9 atoms, 468 k-points, bands at 152 k-points): 20 s on 16 vCPUs (Intel Xeon).", "r²SCAN single point with density of states (9 atoms, 144 k-points, 1,152-point k-mesh for the density of states): 20 s on 4 vCPUs (AMD EPYC).", "r²SCAN+SOC single point with density of states (9 atoms, 144 k-points, 1,152-point k-mesh for the density of states): 23 s on 16 vCPUs (AMD EPYC).", "Together these used 41 vCPU-minutes."]}}